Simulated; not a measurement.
{"formula": "LiSrGaF6", "space_group": "P-31c", "property": "elastic stiffness", "method": {"name": "r²SCAN, from the stresses under strains of about 1% with the atoms relaxed, at 0 K", "program": "dft", "known_error": "In our tests of r²SCAN on semiconductors and insulators without moments, the bulk modulus was typically 6% from the measured one (167 crystals), and the shear modulus 4%, mostly too high (57)."}, "notes": ["The constants are the independent ones, in Voigt's notation, with x along a and y in the plane of a and b.", "The first three moduli are a polycrystal's, as Hill's means of Reuss's and Voigt's bounds, and they give the sound speeds and the Debye temperature. The hydrostatic bulk modulus is a single crystal's, in the limit of zero pressure. The minimum conductivity is Cahill's estimate of what vibrations alone would carry in the same solid fully disordered, at high temperature, and isn't the crystal's.", "An elastically stable crystal can still have unstable vibrations.", "The remaining notes are on the crystal's structure and ground state.", "The gap of a halide in r²SCAN is typically 25 to 35% too narrow, by our tests."], "values": {"bulk_modulus_GPa": 62.8, "shear_modulus_GPa": 28.8, "young_modulus_GPa": 74.9, "poisson_ratio": 0.3, "elastically_stable": true, "elastic_constants_GPa": {"C11": 98.9, "C12": 41.4, "C13": 47.3, "C33": 95.6, "C44": 41.9, "C15": 18.3}, "density_g_per_cm3": 3.89, "hydrostatic_bulk_modulus_GPa": 62.8, "bulk_modulus_bounds_GPa": [62.8, 62.8], "shear_modulus_bounds_GPa": [24.5, 33.0], "universal_anisotropy_index": 1.7, "bulk_over_shear_modulus": 2.18, "young_moduli_along_x_y_z_GPa": [57.5, 57.5, 63.7], "linear_compressibilities_along_x_y_z_per_TPa": [5.4, 5.4, 5.11], "longitudinal_sound_speed_km_per_s": 5.1, "transverse_sound_speed_km_per_s": 2.72, "mean_sound_speed_km_per_s": 3.04, "debye_temperature_K": 383, "minimum_lattice_thermal_conductivity_W_per_m_K": 1.0}, "structure": {"cell": {"a": 5.137, "c": 10.405}, "sites": [["Li", "2c", "1/3", "2/3", 0.25], ["Sr", "2b", 0, 0, 0], ["Ga", "2d", "2/3", "1/3", 0.25], ["F", "12i", 0.0176, 0.3786, 0.6462]], "relaxed_in": "r²SCAN", "starting_structure": "a calculated one from the Materials Project"}, "ground_state": {"method": "r²SCAN", "program": "dft", "energy_above_hull_meV_per_atom": 0, "magnetic_order": "none"}, "run_times": {"this_property": ["r²SCAN relaxation in a fixed cell for the elastic constants, 5 runs (18 atoms, 108 k-points): from 9 s (1 step) to 17 s (4 steps) on 16 vCPUs (Intel Xeon), summing to 56 s."]}}